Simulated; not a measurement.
{"formula": "C14H14N12O6Zn", "space_group": "P-1", "property": "spin–orbit splittings at the band edges", "method": {"name": "r²SCAN with spin–orbit coupling", "program": "dft", "known_error": "In our tests on 11 semiconductors with no atom heavier than tellurium, r²SCAN's split-off energies were typically 5% under the measured ones (in Carrier and Wei, arXiv:cond-mat/0403409), while its gaps are usually too narrow, and its spin splittings have had only one test against measurement (Sakano et al., arXiv:1205.3005)."}, "notes": ["The bands, and so the gap, were made self-consistent with spin–orbit coupling, with no atom moved.", "The crystal has an inversion, which with time reversal keeps every level twofold, so no band's spins are split.", "Coordinates of k are in the reciprocal axes of the conventional cell.", "The remaining notes are on the crystal's structure and ground state.", "The gap in r²SCAN+rVV10 is typically 20 to 30% too narrow, by our tests."], "structure": {"cell": {"a": 7.336, "b": 7.934, "c": 8.598, "alpha": 90.79, "beta": 95.72, "gamma": 115.65}, "sites": [["Zn", "1a", 0, 0, 0], ["C", "2i", 0.1553, 0.2563, 0.4936], ["C", "2i", 0.1636, 0.8841, 0.7275], ["C", "2i", 0.1699, 0.7959, 0.5887], ["C", "2i", 0.1616, 0.164, 0.3561], ["C", "2i", 0.1993, 0.5989, 0.1982], ["C", "2i", 0.2153, 0.7873, 0.1438], ["C", "2i", 0.3308, 0.3354, 0.6133], ["O", "2i", 0.0553, 0.7741, 0.0635], ["O", "2i", 0.3107, 0.1684, 0.0032], ["O", "2i", 0.3739, 0.9328, 0.1838], ["N", "2i", 0.0106, 0.723, 0.4793], ["N", "2i", 0.0029, 0.0973, 0.245], ["N", "2i", 0.3517, 0.4566, 0.7333], ["N", "2i", 0.3931, 0.6037, 0.2583], ["N", "2i", 0.4735, 0.5074, 0.1868], ["N", "2i", 0.491, 0.2967, 0.6158], ["H", "2i", 0.0993, 0.5625, 0.2908], ["H", "2i", 0.1335, 0.4911, 0.1021], ["H", "2i", 0.2944, 0.9428, 0.8153], ["H", "2i", 0.2948, 0.1446, 0.3349], ["H", "2i", 0.3067, 0.7837, 0.5658], ["H", "2i", 0.359, 0.2957, 1.0497], ["H", "2i", 0.3649, 0.1005, 0.0764]], "relaxed_in": "r²SCAN+rVV10", "starting_structure": "a measured one from the Crystallography Open Database"}, "values": {"r²SCAN_gap_without_the_coupling_eV": 3.0, "r²SCAN_gap_with_the_coupling_eV": 3.0, "valence_top_at": "near k = (−0.48, 0.27, 0.37)", "conduction_bottom_at": "zone-boundary point k = (0.5, 0, 0)", "valence_spin_splitting_meV": 0, "valence_spin_splitting_coefficient_α_eV_Å": 0, "conduction_spin_splitting_meV": 0, "conduction_spin_splitting_coefficient_α_eV_Å": 0}, "ground_state": {"method": "r²SCAN+rVV10", "program": "dft", "energy_above_hull_meV_per_atom": 254, "magnetic_order": "none"}, "notes_on_the_results": {"notes": ["Without the coupling, neither edge is a threefold level that lies clear of the other bands, so no split-off energy is given.", "The remaining notes are on the crystal's structure and ground state.", "Its volume ends 7% smaller than in the measured structure from which it began. The calculation leaves out thermal and zero-point expansion."]}, "run_times": {"this_property": ["r²SCAN single point, 2 runs (47 atoms): 8 s (3×3×3 k-mesh) and 25 s (100 k-points) on 16 vCPUs (AMD EPYC).", "r²SCAN single point with band energies, 3 runs (47 atoms, 3×3×3 k-mesh): from 10 s (bands at 15 k-points) to 32 s (bands at 108 k-points) on 16 vCPUs (AMD EPYC), summing to 63 s.", "r²SCAN+SOC single point with band energies (47 atoms, 3×3×3 k-mesh, with a search for the band edges over many further k-points): 27 s on 16 vCPUs (AMD EPYC).", "Together these used 33 vCPU-minutes."]}}